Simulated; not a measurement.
{"formula": "CsEuW2O8", "space_group": "C2/c", "property": "Bader charges", "method": {"name": "r²SCAN, with Bader's analysis of the density", "program": "our DFT code", "known_error": "In our tests on over 100 crystals, our DFT code's and VASP's mean charges of an element differed by 0.01 e in the median, and by about 0.3 e at most, in perchlorates, where our DFT code's match a calculation with all the electrons."}, "notes": ["Sites are numbered by element in the order of the structure's list, and are given only where an element's atoms differ by 0.05 e or more.", "A Bader charge is not an oxidation state: in a salt it's usually smaller, and in an alloy it also counts how the atoms share the space.", "Our own script averages the atoms' charges, and gives any maximum of the density on a bond between two like atoms of a non-metal or metalloid to those atoms.", "The values leave out spin–orbit coupling.", "The remaining notes are on the crystal's structure and ground state.", "r²SCAN puts Eu's filled 4f levels too high, which narrows the gap of a compound of divalent Eu or closes it, and its volume can be 5% too small. It also binds trivalent Eu too weakly, by about 0.6 eV for each Eu atom beyond its usual error, in our test against measurement.", "Beside the open 4f shell of trivalent Ce, Eu or Yb, the gap in r²SCAN usually opens at the 4f levels, and was 4 to 8 times too narrow in our tests on five oxides.", "r²SCAN can choose the wrong magnetic order, or give one to a crystal that really has none."], "caution": "The crystal's structure or ground state is in some doubt; see the notes after the results.", "values": {"mean_charges_e": {"Cs": 0.88, "Eu": 2.21, "W": 3.07, "O": -1.15}, "charges_of_unlike_sites_e": {"O1": -1.24, "O2": -1.11, "O3": -1.1, "O4": -1.17}, "mean_basin_volumes_Å3": {"Cs": 28.8, "Eu": 15.2, "W": 9.2, "O": 13.4}}, "structure": {"cell": {"a": 10.793, "b": 10.719, "c": 7.663, "beta": 130.19}, "sites": [["Cs", "4e", 0, 0.196, 0.25], ["Eu", "4e", 0, 0.7721, 0.25], ["W", "8f", 0.1916, 0.4974, 0.7272], ["O", "8f", 0.024, 0.3946, 0.9717], ["O", "8f", 0.1355, 0.0773, 0.7029], ["O", "8f", 0.1847, 0.4338, 0.4313], ["O", "8f", 0.2292, 0.1558, 0.1367]], "relaxed_in": "r²SCAN", "starting_structure": "a calculated one from the Materials Project"}, "ground_state": {"method": "r²SCAN", "program": "our DFT code", "energy_above_hull_meV_per_atom": 0, "magnetic_order": "antiferromagnetic"}, "notes_on_the_results": {"notes": ["The remaining notes are on the crystal's structure and ground state.", "Learned potentials relaxed some other structures of this formula and put them higher, and DFT didn't calculate them, so one may still be lower.", "Its Eu has a moment of about 6 μB, which marks it as trivalent, or nearly so. The real trivalent ion has no moment in its ground state, since its orbital moment, which is left out here, cancels its spin. r²SCAN also puts its one empty majority-spin 4f level at or just above the Fermi level, which closes any real gap or makes it far too narrow."]}, "run_times": {"this_property": ["Our DFT code, r²SCAN single point with Bader charges, with its SCF unconverged (48 atoms, 64 k-points, spin-polarised): 11 min on 16 vCPUs (Intel Xeon).", "Our DFT code, r²SCAN single point with Bader charges (48 atoms, 64 k-points, spin-polarised): 12 min on 32 vCPUs (Intel Xeon).", "Together these used 9.4 vCPU-hours."]}}